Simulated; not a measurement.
{"fragment": "AlClF2", "formula": "AlClF2", "face": "Ni₂Al₃(10-11)", "about": "Part of a network of reactions for the thermal atomic layer deposition of Ni2Al3 on itself. The slab was cut from the crystal at rev-vdW-DF2's lattice (a = 4.023, c = 4.895 Å), and is 8.5 Å thick, with its lowest 56% of atoms held and Al outermost. In rev-vdW-DF2 it had the lowest surface energy of 27 endings of 9 low-index faces that aren't polar, each in its smallest cell, at chemical potentials midway between those of the film's equilibria with its two neighbouring solids. In rev-vdW-DF2's tests of this slab with Cl, CO and an adatom, a finer k-mesh than the energies' moved an energy of adsorption by up to 0.01 eV (0.9%), a wider cell (where the site was the same) by 0.01 eV (0.9%), and more held layers by 0.04 eV (2.9%), where the percentages are of those energies' mean size.", "method": "Plane-wave PAW DFT. rev-vdW-DF2 made the structures and vibrations, from starts that learned potentials proposed, and r²SCAN+rVV10, optB88-vdW and RPBE are single points on those structures. optB88-vdW is close kin to rev-vdW-DF2, so their agreement shows little, and RPBE has no dispersion, so it binds large fragments too weakly. A star marks what is adsorbed. Each fragment is alone in its cell on a clean face, where a film that grows is crowded and rough. Energies are electronic, with no zero-point energy unless they say so. The slab is Al60Ni30, with its lowest 50 atoms held, in a cell of 1.21 nm² by 25 Å, with a dipole correction. Its k-mesh is 2×2 shifted for structures and 3×3 for energies, which are extrapolated from a Gaussian smearing of 0.2 eV. Each energy had a search for lower electronic states. rev-vdW-DF2's also tested for a magnet, and the other methods have spin only where it found one. Free molecules and solids were relaxed in rev-vdW-DF2 too, in cells and meshes of their own, and each method has one cutoff for them and the slab. Atoms count as bonded within 1.22 times the sum of their covalent radii plus 0.1 Å, and hollows of different stacking aren't told apart. Wavenumbers are with the slab held still, so by the reduced mass the stretch of a bond to one of its atoms is too low, by up to about half where that atom is much the lighter.", "search": "The learned potential PET-MAD relaxed 112 starts, which were made by docking it at random sites. It then tried 64 changes to the lowest. Another learned potential relaxed 144 more starts. DFT relaxed 5 of the proposed structures.", "known_errors": ["Against 9 binding energies of H, O and small molecules on Ru, Rh and Ir, derived from measurements, the mean absolute error was 0.33 eV (29% of the mean size) in rev-vdW-DF2, 0.49 (43%) in r²SCAN+rVV10, 0.33 (29%) in optB88-vdW and 0.29 (25%) in RPBE. In rev-vdW-DF2, all of them were too strong. RPBE's error is mostly that of NH₃ and two alkanes, which it binds too weakly or not at all. In rev-vdW-DF2, 7 differences between them of over 0.2 eV (0.61 on average) were 25% off, and 100% had the right sign. So rev-vdW-DF2 missed our pass mark (0.2 eV and 25%, with differences under 50% off and 85% right in sign). Trends between faces are barely tested. No measured case had a halogen, a precursor or a large ligand, or was on Mo or a compound.", "In all 26 whole reactions that were checked against tabulated enthalpies (of metal halides, carbonyls and RuO₄), all four methods put the way from the gaseous precursor to the film too far uphill, by a mean 1.6 to 1.9 eV a molecule (47% to 57% of the mean size). Their spread doesn't show this error, and how it's shared among the steps is unknown.", "A random 75 early fragments were searched again, about three times as hard and from another seed. In rev-vdW-DF2 that found a state over 0.1 eV lower (3% of a mean formation energy) in 6 of them, by at most 0.8 eV. The larger ones among them had had about 50 to 65 starts on PET-MAD, where later ones have 112."], "first_starts_that_became_something_else_on_PET-MAD": {"AlF2* + Cl*": 17, "AlClF* + F*": 1}, "adsorption_energy_eV": {"reaction": "AlClF2(g) → AlClF2*", "rev-vdW-DF2": -2.58, "r²SCAN+rVV10": -2.81, "optB88-vdW": -2.69, "RPBE": -2.01, "range": "0.80 eV, 32% of their mean size (0.23 eV without RPBE)", "signs": "agree"}, "formation_energy_eV": {"reaction": "Al(solid) + HCl(g) + 2 HF(g) → AlClF2* + 1.5 H2(g)", "rev-vdW-DF2": -6.07, "r²SCAN+rVV10": -6.39, "optB88-vdW": -6.5, "RPBE": -5.32, "range": "1.18 eV, 19% of their mean size (0.43 eV without RPBE)", "signs": "agree"}, "desorption": {"about": "Whole, by detailed balance with an ideal gas, assuming that every collision sticks with no barrier, on 15 sites a nm². It may react sooner. The adsorbate's atoms vibrate harmonically on a rigid slab, with imaginary modes and those under 50 cm⁻¹ raised to that, which understates the entropy of what is loosely bound.", "°C": [200, 300, 400], "rev-vdW-DF2_zero_point_change_on_adsorbing_eV": 0.01, "free_energy_of_adsorption_at_10_Pa_eV": {"rev-vdW-DF2": [-1.27, -1.01, -0.75], "r²SCAN+rVV10": [-1.5, -1.24, -0.98], "optB88-vdW": [-1.38, -1.12, -0.86], "RPBE": [-0.7, -0.44, -0.18]}, "log10_rate_constant_per_s": {"rev-vdW-DF2": [-9.6, -5.0, -1.8], "r²SCAN+rVV10": [-12.1, -7.1, -3.5], "optB88-vdW": [-10.8, -5.9, -2.6], "RPBE": [-3.5, 0.0, 2.5], "range": [8.6, 7.1, 6.0], "range_without_RPBE": [2.5, 2.1, 1.7]}}, "in_rev-vdW-DF2": {"bonded": "Al to 3 Al; F to 1 Al (×2)", "bonds_to_the_slab_Å": {"Al1–Al(s)": [2.52, 3.15, 3.15], "F3–Al(s)": [1.88], "F4–Al(s)": [1.88]}, "own_bonds_Å": {"Al1–Cl2": 2.12, "Al1–F3": 1.86, "Al1–F4": 1.86}, "bader_charge_e": -1.42, "bader_charges_e": {"Al1": 1.32, "Cl2": -0.81, "F3": -0.96, "F4": -0.96}, "work_function_eV": {"clean": 3.87, "with_it": 4.66}, "largest_move_of_a_slab_atom_Å": 0.3, "wavenumbers_cm-1": "52 60 122 124 166 168 219 333 363 404 442 539", "poses_and_their_eV_above_it_on_the_structures_mesh": [["Al to 3 Al; F to 1 Al (×2)", 0.0], ["Al to 2 Al; Cl to 1 Al; F to 1 Al", 0.02], ["Al to 4 Al; F to 1 Al (×2)", 0.37], ["Al to 4 Al and 1 Ni; F to 1 Al (×2)", 0.44]], "structure_Å": "Al1 0.00 0.00 2.32; Cl2 0.17 0.28 4.41; F3 0.73 -1.68 1.99; F4 -1.82 -0.15 1.99; Al(s) -2.31 -0.08 0.17; Al(s) 1.02 -2.07 0.17; Al(s) 0.58 0.98 0.07"}, "run_times": ["a search for a fragment's poses with the learned potential PET-MAD (94 atoms): 458 s on 16 vCPUs (Intel Xeon).", "relaxations with a learned potential, and not DFT (94 atoms): 17 s on one shared H100.", "rev-vdW-DF2 relaxation of a slab, 6 runs (90 to 94 atoms): 31 to 140 s each on 16 vCPUs (AMD EPYC, Intel Xeon).", "rev-vdW-DF2 single point on a slab, with a search for lower electronic states, 4 runs (90 to 94 atoms): 43 to 650 s each on 16 vCPUs (AMD EPYC, Intel Xeon).", "r²SCAN+rVV10 single point on a slab, with a search for lower electronic states, 2 runs (90 to 94 atoms): 135 to 145 s each on 16 vCPUs (AMD EPYC, Intel Xeon).", "optB88-vdW single point on a slab, with a search for lower electronic states, 2 runs (90 to 94 atoms): 32 to 84 s each on 16 vCPUs (AMD EPYC, Intel Xeon).", "RPBE single point on a slab, with a search for lower electronic states, 2 runs (90 to 94 atoms): 42 to 50 s each on 16 vCPUs (AMD EPYC, Intel Xeon).", "rev-vdW-DF2 force constants of an adsorbate by finite differences in the DFT code (94 atoms): 269 s on 16 vCPUs (AMD EPYC)."]}